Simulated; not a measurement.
{"formula": "Ba2Ni2Zn", "space_group": "Immm", "property": "electric field gradients and quadrupole couplings", "method": {"name": "r²SCAN", "program": "our DFT code", "known_error": "In our tests on 74 crystals, 83 quadrupole couplings of various elements lay typically 10% from the measured ones, and within 25% four times in five, though small ones can be far off."}, "notes": ["The gradients are for atoms at rest. Vzz is the tensor's principal value of largest size. A coupling is the size of eQVzz/h, for the isotope's tabulated quadrupole moment Q (Stone, IAEA, INDC(NDS)-0833, 2021).", "The gradient at Ni is less sure than the known error says. In our repeats of gradients over 0.3 × 10²¹ V/m² that passed our other checks, our DFT code's and VASP's sizes differed by over a quarter at 17 of 48 sites of Ni and 12 of 44 of Ir, against 4% of all others."], "caution": "Some of these results are doubtful; see the notes after them.", "values": {"sites": {"Ba": {"Vzz_1e21_V_per_m2": 3.39, "asymmetry": 0.11, "isotope": "137Ba", "quadrupole_coupling_size_MHz": 19.4, "highest_NQR_line_MHz": 9.7}, "Ni": {"Vzz_1e21_V_per_m2": -2.38, "asymmetry": 0.49, "isotope": "61Ni", "quadrupole_coupling_size_MHz": 9.32, "highest_NQR_line_MHz": 4.84}, "Zn": {"Vzz_1e21_V_per_m2": -8.03, "asymmetry": 0.63, "Vzz_axis": "along a", "isotope": "67Zn", "quadrupole_coupling_size_MHz": 23.7, "highest_NQR_line_MHz": 6.66}}}, "structure": {"cell": {"a": 4.359, "b": 6.122, "c": 9.565}, "sites": [["Ba", "4i", 0, 0, 0.3153], ["Ni", "4g", 0, 0.1874, 0], ["Zn", "2b", 0, 0.5, 0.5]], "relaxed_in": "r²SCAN", "starting_structure": "a guess, made by putting other elements into a structure that a learned potential had relaxed, and scaling its cell"}, "ground_state": {"method": "r²SCAN", "program": "our DFT code", "energy_above_hull_meV_per_atom": 99, "magnetic_order": "none"}, "notes_on_the_results": {"notes": ["At Ba and Ni, a coarser mesh of k-points may change the gradient by up to a quarter, or by 0.04 × 10²¹ V/m² where it is small.", "The remaining notes are on the crystal's structure and ground state.", "Another structure of this formula, one from Alexandria in space group R-3m, lies 99 meV per atom below the crystal."]}, "run_times": {"this_property": ["Our DFT code, r²SCAN single point with electric field gradients (5 atoms, 3,600 k-points): 15 s on 16 vCPUs (AMD EPYC).", "Our DFT code, r²SCAN single point with electric field gradients (5 atoms, 1,536 k-points): 53 s on 4 vCPUs (Intel Xeon).", "Together these used 7.5 vCPU-minutes."]}}